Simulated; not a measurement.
{"material": "amorphous SiO₂/largely crystalline HfO₂ with an oxide layer of 50% Gd and 50% Tm", "family": "dipole layers between amorphous silica and largely crystalline hafnia", "design": {"dopant": "Tm", "codopant": "Gd", "share": 50}, "added_cations_1e14_per_cm2": {"Gd": 3.63, "Tm": 3.63}, "method": "Learned potentials made this structure. NEP89 quenched the two films, and PET-MAD relaxed them, and then, with every mass set to 25 u, melted the middle of the stack at 5000 K, held it at 3200 K for 4.5 ps, cooled it to 1400 K in 9 ps and then to 100 K, and relaxed it. r²SCAN in VASP at 420 eV (PAW, Γ point, dipole correction) then relaxed it for up to 12 steps, towards 0.12 eV/Å. Atoms tagged 0 stayed where the potentials put them, and those tagged 2 moved as one body. A threshold shift is the vacuum step of a blank, which is the same stack with a layer of HfO₂, less this stack's. The learned potential is poor for open 4f shells, so it melted Y in place of Gd, and only the DFT relaxation tells the two apart. There Gd is trivalent, with its 4f electrons held in the core, so their levels are left out of the gap. The learned potential is poor for open 4f shells, so it melted Lu in place of Tm, and only the DFT relaxation tells the two apart. There Tm is trivalent, with its 4f electrons held in the core, so their levels are left out of the gap. Our DFT code has no PAW file of Eu, Gd or Yb with 4f in the core, so VASP calculated these cells. The undoped ones are our DFT code's.", "check_against_measurements": "This method missed its check: for six elements, differences between mean shifts were 0.32 V off, where 0.25 was allowed and predicting no change gives 0.44. That supports a large change's direction, and not its size. The other quantities are unchecked. Measured with Gd alone, in other stacks: about −0.35 V from a cap of unknown dose, though +0.11 V without the gate's silicon overlayer (Caraveo-Frescas et al., Applied Physics Letters, 2012). No measured shift was compared for Tm.", "limits": "There is no silicon channel, gate metal or fixed charge, and the layer was put at the interface by hand. The potentials have no explicit long-range electrostatics. PET-MAD's energies favour large dipoles more than r²SCAN's do, so it probably exaggerates differences between layers. The slab's free faces can set its gap. The melt's height is fixed by an assumed volume for each oxide, which the added thickness mostly repeats.", "note": "This is one small glass. Its step scatters from glass to glass by 0.6 to 1.2 V, depending on the layer, so only the mean of many is a prediction. A state's shares are of its weight inside VASP's PAW spheres, and another division would give other shares.", "caution": "Some of these results are doubtful; see the notes after them.", "zero_of_the_shifts": "The blank only adds HfO₂ to HfO₂, which should shift nothing, yet its vacuum step lies 0.26 ± 0.05 V from that of the stack with no layer, for an unknown cause. So the zero of these shifts is unsure by about that much, and those from the blank were mostly more negative than the measured ones.", "threshold_shift_of_all_cells_V": {"mean": -0.281, "standard_error": 0.082, "cells": 128, "mean_from_the_stack_with_no_layer": -0.016}, "r2SCAN": {"vacuum_step_hafnia_less_silica_eV": -0.442, "slab_gap_eV": 3.859, "highest_filled_state_shares": {"O": 0.85, "Si": 0.0, "Hf": 0.01, "Gd": 0.06, "Tm": 0.08}, "lowest_empty_state_shares": {"O": 0.28, "Si": 0.09, "Hf": 0.1, "Gd": 0.07, "Tm": 0.46}, "threshold_shift_V": -1.107, "largest_force_left_eV_per_angstrom": 0.951, "dopants": {"Gd": {"effective_coordination_number": 5.37, "oxygen_bond_angstrom": 2.291, "share_of_its_oxygens_on_Si": 0.47, "share_of_its_oxygens_on_Hf": 0.47}, "Tm": {"effective_coordination_number": 5.83, "oxygen_bond_angstrom": 2.247, "share_of_its_oxygens_on_Si": 0.4, "share_of_its_oxygens_on_Hf": 0.6}}, "Si_O_Si_bridges": 40, "oxygens_on_one_Si": 16, "O_O_bonds": 0}, "structure_from_the_learned_potentials": {"cell_angstrom": [10.5, 10.5, 29.0], "elements": "O O Si O O O O O O O Si O O O Si Si O O Si Si O O Si Si O O Si O Si Si O Si Si Si Si Si O Si Si O Si O Si O O O O O Si O O O O O O Si O O O O O O O Si O O Si O O O O O Hf O O Hf O O O O O Hf Hf Hf O Hf O O O O Hf O O O Hf O O Hf Hf O O O O O O O Hf O O O Hf Hf Hf O O O O O O O O Hf O O O Hf Hf Hf O Hf O Hf O O Hf O O O O Hf Hf Hf O O O Gd Tm Tm O O Gd O Tm Gd O O O O O O Tm O O Gd", "tags": "01011101001011010000100101111100011100000000010100001111011111011111100021121221221111222221221111221121121221112112212122112112122221121122122111111111111111111111", "positions_angstrom": [[8.918, 8.432, 8.317], [3.09, 0.37, 12.228], [9.775, 1.052, 7.083], [7.776, 10.07, 10.18], [7.533, 7.314, 10.289], [5.49, 0.849, 10.954], [4.837, 8.443, 7.915], [5.646, 4.079, 14.326], [6.283, 1.078, 8.531], [0.777, 1.049, 6.496], [4.082, 4.494, 14.124], [5.702, 6.305, 5.486], [9.718, 8.627, 10.914], [5.04, 6.781, 9.961], [7.134, 6.383, 6.359], [1.621, 1.099, 12.335], [3.78, 4.45, 5.231], [2.109, 9.531, 5.371], [1.842, 8.138, 6.212], [5.511, 2.351, 7.885], [3.673, 4.355, 12.541], [2.535, 3.349, 7.185], [4.111, 5.93, 5.882], [8.89, 3.482, 10.363], [6.579, 3.515, 7.662], [8.342, 7.244, 14.246], [0.531, 1.527, 9.726], [6.386, 4.865, 11.118], [2.844, 7.106, 15.363], [8.518, 8.512, 9.884], [4.159, 5.885, 7.506], [8.142, 3.76, 7.384], [2.794, 3.078, 8.754], [2.257, 4.177, 11.686], [3.202, 2.047, 15.892], [7.086, 8.0, 13.522], [8.94, 2.442, 6.784], [2.239, 0.499, 6.069], [9.228, 8.556, 6.726], [8.087, 7.658, 5.957], [5.133, 6.892, 8.349], [8.111, 5.044, 6.359], [3.501, 2.99, 5.92], [4.367, 2.756, 8.954], [4.866, 2.257, 6.411], [2.478, 4.096, 10.019], [2.849, 6.98, 5.563], [8.859, 4.302, 11.715], [3.508, 9.333, 8.244], [3.264, 0.193, 7.35], [6.653, 6.576, 7.901], [2.259, 8.384, 7.781], [6.302, 7.046, 12.501], [1.156, 5.201, 12.188], [3.032, 0.79, 14.91], [4.273, 10.262, 11.198], [0.204, 7.961, 6.269], [1.836, 2.653, 12.168], [7.741, 2.191, 10.561], [1.823, 2.177, 16.81], [1.357, 6.42, 15.362], [7.778, 9.404, 13.021], [8.663, 4.085, 8.895], [6.838, 0.895, 10.034], [3.601, 9.775, 9.809], [0.788, 0.518, 10.976], [6.321, 6.438, 10.969], [1.946, 1.746, 9.066], [8.328, 1.38, 13.284], [9.102, 10.183, 6.474], [2.8, 1.732, 5.138], [9.939, 0.973, 8.703], [10.182, 7.9, 23.435], [10.31, 10.176, 18.047], [1.677, 2.586, 19.637], [6.681, 2.652, 23.438], [3.16, 0.038, 18.324], [1.434, 3.946, 23.81], [3.181, 1.177, 22.048], [1.43, 5.029, 20.289], [10.18, 9.152, 21.852], [3.182, 2.651, 23.436], [1.265, 1.004, 18.474], [8.427, 0.68, 17.957], [5.61, 0.87, 14.343], [10.392, 3.713, 19.741], [8.432, 1.506, 23.862], [3.181, 6.428, 22.05], [6.683, 6.427, 22.049], [8.43, 9.195, 23.81], [8.432, 5.315, 22.337], [3.187, 4.772, 17.944], [10.182, 6.43, 22.046], [1.43, 1.504, 23.86], [8.144, 7.78, 16.332], [9.547, 7.738, 17.72], [1.372, 10.389, 20.228], [4.225, 9.87, 14.088], [3.182, 7.901, 23.437], [4.931, 1.505, 23.861], [1.473, 7.93, 19.497], [8.401, 3.914, 14.239], [10.181, 1.178, 22.049], [2.952, 8.445, 14.478], [6.525, 4.776, 18.093], [4.932, 6.755, 23.862], [3.136, 4.005, 19.753], [6.681, 9.15, 21.853], [10.181, 3.902, 21.855], [0.406, 3.944, 14.924], [6.461, 3.686, 19.755], [6.699, 8.828, 19.656], [6.683, 7.9, 23.437], [6.156, 8.698, 14.721], [9.85, 2.062, 18.658], [4.927, 3.946, 23.81], [8.428, 3.947, 23.812], [8.4, 7.627, 20.02], [6.682, 1.178, 22.05], [10.334, 4.805, 18.106], [8.434, 6.754, 23.862], [4.931, 0.065, 22.337], [8.403, 10.224, 19.924], [8.231, 5.739, 16.371], [3.181, 3.901, 21.852], [10.131, 8.745, 19.543], [5.067, 1.007, 18.512], [1.43, 0.065, 22.334], [6.816, 7.544, 17.862], [4.931, 5.315, 22.337], [4.931, 9.195, 23.81], [8.43, 0.066, 22.337], [6.681, 3.9, 21.854], [4.68, 2.591, 19.703], [3.069, 9.042, 19.754], [1.43, 9.196, 23.808], [4.773, 7.915, 19.59], [8.425, 4.522, 20.14], [3.182, 9.15, 21.852], [10.182, 2.651, 23.438], [7.364, 0.219, 14.646], [1.431, 5.316, 22.337], [1.43, 6.755, 23.862], [5.021, 10.346, 20.239], [3.88, 5.983, 14.693], [10.078, 5.452, 13.671], [1.412, 4.672, 16.631], [9.384, 10.35, 12.036], [10.364, 2.828, 10.349], [8.378, 9.814, 16.176], [7.132, 3.891, 16.047], [8.203, 1.819, 16.075], [8.494, 5.98, 18.527], [6.996, 3.441, 12.631], [0.496, 0.709, 13.42], [4.546, 1.979, 16.805], [3.19, 3.512, 15.106], [4.917, 5.112, 20.191], [6.995, 2.096, 18.638], [4.829, 9.222, 12.253], [9.81, 2.262, 14.659], [3.443, 7.396, 16.829], [6.536, 10.167, 18.074], [4.818, 6.363, 18.081]]}, "structure_after_r2SCAN": {"cell_angstrom": [10.5, 10.5, 29.0], "elements": "O O Si O O O O O O O Si O O O Si Si O O Si Si O O Si Si O O Si O Si Si O Si Si Si Si Si O Si Si O Si O Si O O O O O Si O O O O O O Si O O O O O O O Si O O Si O O O O O Hf O O Hf O O O O O Hf Hf Hf O Hf O O O O Hf O O O Hf O O Hf Hf O O O O O O O Hf O O O Hf Hf Hf O O O O O O O O Hf O O O Hf Hf Hf O Hf O Hf O O Hf O O O O Hf Hf Hf O O O Gd Tm Tm O O Gd O Tm Gd O O O O O O Tm O O Gd", "tags": "01011101001011010000100101111100011100000000010100001111011111011111100021121221221111222221221111221121121221112112212122112112122221121122122111111111111111111111", "positions_angstrom": [[8.918, 8.432, 8.317], [3.042, 0.142, 12.232], [9.775, 1.052, 7.083], [7.697, 9.924, 10.195], [7.573, 7.126, 10.278], [5.481, 0.745, 10.99], [4.837, 8.443, 7.915], [5.231, 3.544, 14.303], [6.283, 1.078, 8.531], [0.777, 1.049, 6.496], [3.645, 3.916, 14.194], [5.702, 6.305, 5.486], [9.751, 8.533, 10.819], [5.033, 6.722, 9.937], [7.134, 6.383, 6.359], [1.61, 0.967, 12.261], [3.78, 4.45, 5.231], [2.109, 9.531, 5.371], [1.842, 8.138, 6.212], [5.511, 2.351, 7.885], [3.424, 4.31, 12.623], [2.535, 3.349, 7.185], [4.111, 5.93, 5.882], [8.824, 3.401, 10.353], [6.579, 3.515, 7.662], [8.173, 6.761, 14.194], [0.522, 1.505, 9.745], [6.308, 4.615, 10.884], [2.36, 6.632, 15.268], [8.491, 8.389, 9.877], [4.159, 5.885, 7.506], [8.142, 3.76, 7.384], [2.794, 3.078, 8.754], [2.131, 4.08, 11.607], [2.494, 1.348, 15.701], [7.023, 7.606, 13.404], [8.94, 2.442, 6.784], [2.239, 0.499, 6.069], [9.228, 8.556, 6.726], [8.087, 7.658, 5.957], [5.133, 6.892, 8.349], [8.111, 5.044, 6.359], [3.501, 2.99, 5.92], [4.367, 2.756, 8.954], [4.866, 2.257, 6.411], [2.449, 4.152, 9.958], [2.849, 6.98, 5.563], [8.667, 4.173, 11.73], [3.508, 9.333, 8.244], [3.264, 0.193, 7.35], [6.653, 6.576, 7.901], [2.259, 8.384, 7.781], [6.218, 6.68, 12.392], [0.899, 4.903, 12.156], [2.721, 0.008, 14.842], [4.263, 10.134, 11.214], [0.204, 7.961, 6.269], [1.972, 2.452, 11.857], [7.744, 2.05, 10.531], [0.972, 1.203, 16.355], [0.798, 6.376, 14.894], [7.78, 8.989, 12.992], [8.663, 4.085, 8.895], [6.814, 0.779, 10.026], [3.589, 9.759, 9.797], [0.734, 0.4, 10.923], [6.316, 6.2, 10.837], [1.936, 1.753, 9.084], [8.213, 0.994, 13.34], [9.102, 10.183, 6.474], [2.8, 1.732, 5.138], [9.939, 0.973, 8.703], [9.374, 6.992, 23.171], [9.577, 9.364, 17.934], [0.95, 1.761, 19.308], [5.874, 1.744, 23.173], [2.398, -0.817, 18.076], [0.627, 3.037, 23.545], [2.374, 0.269, 21.784], [0.643, 4.165, 20.041], [9.372, 8.243, 21.587], [2.374, 1.743, 23.171], [0.561, 0.177, 18.191], [7.711, -0.074, 17.88], [5.415, 0.343, 14.559], [9.599, 2.888, 19.522], [7.624, 0.598, 23.598], [2.374, 5.52, 21.786], [5.875, 5.519, 21.785], [7.622, 8.287, 23.545], [7.624, 4.406, 22.073], [2.174, 4.27, 17.818], [9.375, 5.521, 21.782], [0.623, 0.596, 23.596], [7.501, 7.133, 16.171], [8.977, 6.849, 17.516], [0.616, 9.485, 19.964], [4.123, 9.35, 14.041], [2.374, 6.993, 23.172], [4.123, 0.597, 23.597], [0.667, 7.004, 19.264], [8.13, 3.453, 14.219], [9.373, 0.27, 21.785], [3.068, 7.766, 14.418], [5.77, 4.004, 17.883], [4.124, 5.847, 23.597], [2.358, 3.178, 19.482], [5.873, 8.242, 21.589], [9.373, 2.994, 21.591], [0.035, 3.868, 15.372], [5.664, 2.871, 19.519], [5.877, 8.059, 19.412], [5.875, 6.992, 23.172], [6.021, 8.163, 14.6], [9.137, 1.238, 18.53], [4.12, 3.037, 23.546], [7.62, 3.039, 23.547], [7.625, 6.914, 19.797], [5.874, 0.27, 21.786], [9.363, 4.079, 18.012], [7.626, 5.846, 23.598], [4.124, -0.844, 22.072], [7.617, 9.466, 19.768], [7.424, 5.138, 16.205], [2.374, 2.993, 21.587], [9.402, 7.954, 19.382], [4.265, 0.216, 18.313], [0.622, -0.843, 22.07], [6.099, 6.867, 17.651], [4.124, 4.407, 22.073], [4.123, 8.287, 23.546], [7.622, -0.842, 22.072], [5.873, 2.992, 21.589], [3.915, 1.768, 19.538], [2.283, 8.148, 19.458], [0.622, 8.287, 23.543], [3.996, 7.073, 19.323], [7.601, 3.705, 19.945], [2.374, 8.241, 21.588], [9.374, 1.743, 23.173], [7.232, -0.23, 14.614], [0.623, 4.407, 22.073], [0.622, 5.846, 23.598], [4.199, 9.49, 19.986], [3.339, 5.22, 15.159], [9.824, 5.155, 13.69], [0.465, 5.331, 17.028], [9.365, 10.159, 12.089], [10.321, 2.785, 10.387], [7.811, 9.184, 16.205], [6.691, 3.131, 15.949], [7.961, 1.205, 16.031], [7.607, 5.27, 18.404], [6.776, 3.192, 12.548], [0.464, 0.727, 13.359], [3.612, 1.417, 16.861], [2.719, 2.666, 14.714], [4.124, 4.279, 19.91], [6.218, 1.356, 18.346], [4.842, 9.019, 12.177], [9.728, 1.997, 14.899], [2.339, 6.79, 16.9], [5.76, 9.432, 17.883], [4.068, 5.562, 17.748]]}, "notes_on_the_results": {"known_limit": "Where our DFT code holds a lanthanide's 4f shell in the core, it uses pslibrary's PAW files with an added f projector. That projector was set by agreement with VASP, so a repeat in VASP isn't wholly independent. "}, "run_times": ["melt and quench of 2 cells with the learned potential PET-MAD, 64 runs (164 atoms): 3,252 to 5,712 s each on 4 vCPUs (AMD EPYC, Intel Xeon).", "r²SCAN relaxation in VASP, 128 runs (164 atoms): 1,380 to 11,804 s each on 16 vCPUs (AMD EPYC, Intel Xeon).", "HSE06 single point in VASP, 4 runs (164 atoms): 1,364 to 2,276 s each on 16 vCPUs (AMD EPYC)."]}